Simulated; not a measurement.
{"title": "Ga(CH₃)₃(g) → Ga(CH₃)₂* + CH₃*, at two bonded surface atoms (bare Ga and bare P) on In₀.₅Ga₀.₅P(110)", "sort": "dissociative adsorption", "process": "epitaxy on In₀.₅Ga₀.₅P from the vapour, or its doping, pretreatment or contamination", "equation": "Ga(CH₃)₃(g) → Ga(CH₃)₂* + CH₃*", "surface": "In₀.₅Ga₀.₅P(110): unreconstructed, and the face of cleavage rather than the usual one of growth. It is clean. The site is two bonded surface atoms (Ga and P), which are bare. In the equation, * marks a group on the surface.", "molecules": ["trimethylgallium"], "series": [{"series": "dissociative adsorption, as the crystal changes (reaction: Ga(CH₃)₃(g) → Ga(CH₃)₂* + CH₃*; face: (110); cover of the other sites: none; site: two bonded surface atoms)", "what_changes": "the crystal", "here": "In₀.₅Ga₀.₅P, at two bonded surface atoms (bare Ga and bare P)"}, {"series": "dissociative adsorption, as the reaction changes (crystal: In₀.₅Ga₀.₅P; face: (110); cover of the other sites: none; at two bonded surface atoms (bare Ga and bare P))", "what_changes": "the reaction", "here": "Ga(CH₃)₃(g) → Ga(CH₃)₂* + CH₃*"}], "method": {"slab": "The slab has 5 atomic layers, and was built at the weighted mean of the r²SCAN+rVV10 lattice constants of GaP and InP. Its atoms are in one fixed random arrangement, apart from the site's, and other arrangements would give other values. Its lowest layer is held, as is the underside's ending of H. The top's reconstruction and cover were chosen, and weren't tested against others. For this record DFT relaxed all but the 24 held atoms of the slab's 72 (Ga₁₅In₁₅P₃₀H₁₂), in a periodic cell of 12.01 by 11.32 Å at 90° (1.36 nm²) that is 27.5 Å high.", "dft": "Plane-wave PAW DFT in our DFT code, with a cutoff of 510 eV (around which the plane waves fade out), a 2×2 mesh of k-points shifted from Γ by 0.5 and 0.5 of a step, Gaussian smearing of 0.02 eV and a dipole correction. Each gas is one molecule in a box, at the same cutoff. Structures were converged on r²SCAN+rVV10's own forces, to 0.03 eV/Å unless a doubt says otherwise, by our optimiser, in which a learned potential only chooses the next point. Each energy is then a single point with a search for lower electronic states, magnetic ones included. The values in HSE06-D3(BJ), rev-vdW-DF2, RPBE and ωB97M-V are such single points on r²SCAN+rVV10's structures, and not those methods' own minima or saddles. RPBE has no dispersion term, so can put a state that dispersion binds, as it does a large adsorbed molecule, far too high.", "search": "Paths were searched with the potential PET-MAD (PET-MAD-S 1.6, learned from r²SCAN without spin), with D3(BJ) added. From 2 choices of reacting atoms it relaxed 97 poses with the bonds half made, tried to climb from 10 of them to saddles, and drove the bonds from 10 other starts, and found 8 paths, repeats included. The choices were of these sorts: Ga(CH₃)₂ goes to the Ga atom and CH₃ to the P atom; Ga(CH₃)₂ goes to the P atom and CH₃ to the Ga atom. One of the lowest paths was then tried in DFT. A lower path, or another reaction altogether, may exist. Any barrier between the gas and the path's start wasn't searched for in DFT.", "zero_point_terms": "They are harmonic, from the vibrations of 19 atoms at and around the reacting bonds, with all the others held. Each is for r²SCAN+rVV10's own states, and needn't suit a method whose value is between others."}, "known_errors": ["This sort of step missed our check against measurements. Against 3 measured activation energies of hydrides' and HCl's sticking on Si(001) and Ge(001), with zero-point terms added and the lowest of our mechanisms for each, r²SCAN+rVV10 was off by 0.33 eV on average (98% of their mean size), and too low in each. On the same structures the error was 0.26 eV (77%) in HSE06-D3(BJ), 0.21 eV (62%) in rev-vdW-DF2, 0.19 eV (57%) in RPBE. An apparent activation energy of sticking is only a rough measure of the saddle's energy from the gas.", "In 94 random steps of this kind, a second search with two to four times the tries found a path more than 0.1 eV lower, or one with no barrier, in 6, where barriers averaged 1.0 eV. Six slower ones hadn't ended, and neither search can find a mechanism that wasn't among its routes.", "On our structures, mostly of non-metals, VASP's single points repeated 133 of r²SCAN+rVV10's barriers to 0.008 eV on average (1% of their mean size), and 159 reaction energies to 0.012 eV (1%). A finer k-mesh moved such values by under 0.01 eV on average (under 1%), and by 0.17 eV at most.", "Energies are electronic ones, extrapolated to no smearing, with no zero-point, thermal or entropy terms and no spin–orbit coupling. They hold for this slab and coverage, and the slab's size wasn't varied for this case."], "doubts": ["Some of these results are doubtful; see the notes after them."], "reacting_bonds": {"site_and_mechanism": "Ga(CH₃)₂ goes to the P atom and CH₃ to the Ga atom", "bonds_to_form": ["Ga73–P4", "C74–Ga8"], "bonds_to_break": ["Ga73–C74"]}, "outcome": "No barrier was found along this path. DFT followed it downhill to the reacted state. It starts 0.36 eV below the reactants apart, with the gas's nearest atom 3.1 Å from one of the surface's. The gas can also stay whole, as the adsorbed complex, and the barrier from that is unknown.", "values": [{"quantity": "barrier from the path's start to its end", "definition": "No saddle was found, in r²SCAN+rVV10. The other methods didn't test that.", "eV": {"r²SCAN+rVV10": 0.0}}, {"quantity": "adsorption energy", "definition": "The energy of the adsorbed complex less that of the reactants apart. It's negative where the gas binds, before it reacts. Only places near the reacting sites were searched.", "eV": {"r²SCAN+rVV10": -1.21, "HSE06-D3(BJ)": -1.34, "rev-vdW-DF2": -0.98, "RPBE": 0.05, "ωB97M-V": -1.17}, "agreement": "The slab's 4 methods with dispersion agree on the sign, and span 0.36 eV, or 30% of r²SCAN+rVV10's value. RPBE, without dispersion, has the opposite sign to r²SCAN+rVV10.", "zero_point_term_to_add_eV": {"r²SCAN+rVV10": 0.04}}, {"quantity": "reaction energy", "definition": "The energy of the path's end less that of the reactants apart. It's negative where the step releases energy. The product is the minimum in which this path ends, and may not be the lowest.", "eV": {"r²SCAN+rVV10": -1.47, "HSE06-D3(BJ)": -1.65, "rev-vdW-DF2": -1.26, "RPBE": -0.37, "ωB97M-V": -1.46}, "agreement": "The slab's 4 methods with dispersion agree on the sign, and span 0.39 eV, or 27% of r²SCAN+rVV10's value. RPBE, without dispersion, has the same sign as r²SCAN+rVV10.", "zero_point_term_to_add_eV": {"r²SCAN+rVV10": 0.07}}], "states": {"about": "All of these are r²SCAN+rVV10's, unless a key names another method. An atom's number is its place in the cell, and a bonded neighbour is any atom within about 1.3 times the sum of the covalent radii, which at a saddle can be a mere contact. Energies count from the surface before the step, with any arriving gas far away. A slab's gap and edges are those of the whole thin slab at its k-points, surface states and underside included, so they aren't the material's own. Those points omit Γ, so they can overstate even the slab's gap, and serve only to compare states. Where a molecule has no bound empty level, its LUMO is a state of its box. The dipole is the whole cell's, and is positive where its positive end is on top.", "in_order": [{"state": "the surface before the step", "is": "a minimum", "bonded_neighbours_Å": {"P4": "Ga8 2.31, In7 2.49, In16 2.56", "Ga8": "P4 2.31, P5 2.32, P20 2.34"}, "bader_charges_e": {"P4": -0.8, "Ga8": 0.81}, "gap_eV": {"r²SCAN+rVV10": 1.87, "HSE06-D3(BJ)": 2.31}, "band_edges_from_the_vacuum_eV": {"r²SCAN+rVV10": {"highest_filled": -5.66, "lowest_empty": -3.8}, "HSE06-D3(BJ)": {"highest_filled": -5.88, "lowest_empty": -3.57}}, "dipole_e_Å": -0.1}, {"state": "the arriving gas", "is": "a molecule of GaC₃H₉", "lengths_Å": {"Ga73–C74": 1.96}, "bonded_neighbours_Å": {"Ga73": "C78 1.96, C74 1.96, C82 1.96", "C74": "H76 1.09, H77 1.09, H75 1.09, Ga73 1.96"}, "bader_charges_e": {"Ga73": 1.31, "C74": -0.41}, "homo_lumo_gap_eV": {"r²SCAN+rVV10": 5.45, "HSE06-D3(BJ)": 6.18}}, {"state": "the adsorbed complex", "is": "a minimum off the path, the lowest that was found with the gas whole and none of the step's bonds parted, which may lie at another site", "energy_eV": -1.21, "lengths_Å": {"Ga73–C74": 2.02, "Ga73–P5": 2.54, "H77–Ga3": 2.23}, "bonded_neighbours_Å": {"Ga3": "P11 2.35, P12 2.35, P15 2.37", "P5": "Ga8 2.34, Ga17 2.39, Ga73 2.54, In9 2.51", "Ga73": "C78 1.97, C82 2.01, C74 2.02, P5 2.54", "C74": "H75 1.09, H76 1.09, H77 1.10, Ga73 2.02", "H77": "C74 1.10"}, "bader_charges_e": {"Ga3": 0.89, "P5": -0.91, "Ga73": 1.28, "C74": -0.41, "H77": -0.07, "sum over the atoms from the gas": -0.1}, "gap_eV": {"r²SCAN+rVV10": 1.96, "HSE06-D3(BJ)": 2.4}, "dipole_e_Å": -0.08, "other_bonds_since_the_reactants": "P5–Ga73 formed"}, {"state": "the path's start", "is": "no minimum, but the point from which DFT's free relaxation began, as the potential's search placed it", "energy_eV": -0.36, "lengths_Å": {"Ga73–P4": 3.93, "C74–Ga8": 3.58, "Ga73–C74": 1.97}}, {"state": "the path's end", "is": "a minimum", "energy_eV": -1.47, "lengths_Å": {"Ga73–P4": 2.31, "C74–Ga8": 1.97, "Ga73–C74": 3.92}, "bonded_neighbours_Å": {"P4": "Ga73 2.31, Ga8 2.44, In7 2.50, In16 2.55", "Ga8": "C74 1.97, P5 2.38, P20 2.40, P4 2.44", "Ga73": "C82 1.95, C78 1.96, P4 2.31", "C74": "H75 1.09, H76 1.09, H77 1.09, Ga8 1.97"}, "bader_charges_e": {"P4": -0.98, "Ga8": 1.03, "Ga73": 1.2, "C74": -0.4, "sum over the atoms from the gas": 0.01}, "gap_eV": {"r²SCAN+rVV10": 1.91, "HSE06-D3(BJ)": 2.36}, "dipole_e_Å": 0.27}]}, "structures": {"about": "Positions in Å of the reacting groups and the atoms that hold them, with the vacuum along +z. The slab is periodic in its plane, so two bonded atoms may be printed a cell apart. The minima and saddles are r²SCAN+rVV10's.", "the path's start": "P4 2.18 4.19 15.75; P5 5.85 4.02 15.59; In7 0.04 5.31 15.12; Ga8 4.03 5.34 14.99; In16 2.02 2.81 13.58; P20 4.02 7.17 13.52; Ga73 2.83 5.86 19.25; C74 3.97 7.02 18.15; H75 4.90 6.54 17.85; H76 3.44 7.41 17.27; H77 4.24 7.90 18.75; C78 3.56 4.21 20.02; H79 4.04 4.46 20.97; H80 2.79 3.47 20.23; H81 4.32 3.77 19.38; C82 1.03 6.48 19.75; H83 0.31 6.22 18.98; H84 0.69 6.01 20.68; H85 1.00 7.56 19.88", "the path's end": "P4 2.17 4.35 15.40; P5 5.82 4.00 15.58; In7 -0.09 5.35 15.09; Ga8 4.19 5.72 15.44; In16 2.04 2.74 13.42; P20 4.03 7.15 13.52; Ga73 2.33 3.23 17.42; C74 4.13 6.70 17.16; H75 4.99 7.37 17.24; H76 3.22 7.30 17.23; H77 4.16 5.99 17.99; C78 3.24 1.49 17.45; H79 3.55 1.20 18.45; H80 2.55 0.74 17.07; H81 4.12 1.57 16.80; C82 1.52 4.13 18.94; H83 0.44 3.93 18.91; H84 1.91 3.77 19.89; H85 1.66 5.21 18.86"}, "notes_on_the_results": {"doubts": ["Off the path, the search met a minimum at -1.38 eV in r²SCAN+rVV10, in which bonds have already changed (Ga73–C74 parted). So there may be an easier way, and no value counts from it."]}, "run_times": ["relaxations with the learned potential PET-MAD and D3(BJ) (72 atoms): 36 s on 8 vCPUs (AMD EPYC).", "search for the step's paths with the learned potential PET-MAD and D3(BJ) (85 atoms): 1,601 s on 16 vCPUs (Intel Xeon).", "r²SCAN+rVV10 relaxation in our DFT code, with the learned potential PET-MAD choosing the steps, 4 runs (72 to 85 atoms): 89 to 239 s each on 16 vCPUs (AMD EPYC, Intel Xeon).", "r²SCAN+rVV10 single point in our DFT code, with a search for lower electronic states, 6 runs (72 to 85 atoms): 148 to 509 s each on 16 vCPUs (AMD EPYC, Intel Xeon).", "r²SCAN+rVV10 relaxation of a molecule in our DFT code, with the learned potential PET-MAD choosing the steps (13 atoms): 19 s on 8 vCPUs (AMD EPYC).", "r²SCAN+rVV10 single point of a molecule in our DFT code, with a search for lower electronic states (13 atoms): 30 s on 8 vCPUs (AMD EPYC).", "r²SCAN+rVV10 search for saddles and their ends in our DFT code, with the learned potential PET-MAD choosing the steps (85 atoms): 526 s on 16 vCPUs (Intel Xeon).", "rev-vdW-DF2 single point of a molecule in our DFT code, with a search for lower electronic states (13 atoms): 15 s on 8 vCPUs (AMD EPYC).", "RPBE single point of a molecule in our DFT code, with a search for lower electronic states (13 atoms): 14 s on 8 vCPUs (AMD EPYC).", "HSE06-D3(BJ) single point of a molecule in our DFT code, with a search for lower electronic states (13 atoms): 25 s on 8 vCPUs (AMD EPYC).", "ωB97M-V single point of a molecule in our DFT code, with a search for lower electronic states (13 atoms): 55 s on 8 vCPUs (AMD EPYC).", "rev-vdW-DF2 single point in our DFT code, with a search for lower electronic states (72 atoms): 213 s on 16 vCPUs (Intel Xeon).", "RPBE single point in our DFT code, with a search for lower electronic states (72 atoms): 72 s on 16 vCPUs (AMD EPYC).", "HSE06-D3(BJ) single point in our DFT code, with a search for lower electronic states (72 atoms): 855 s on 16 vCPUs (Intel Xeon).", "ωB97M-V single point in our DFT code, with a search for lower electronic states (72 atoms): 2,412 s on 16 vCPUs (AMD EPYC).", "rev-vdW-DF2 single points on 2 structures in our DFT code, with a search for lower electronic states (85 atoms): 185 s on 16 vCPUs (AMD EPYC).", "RPBE single points on 2 structures in our DFT code, with a search for lower electronic states (85 atoms): 161 s on 16 vCPUs (Intel Xeon).", "HSE06-D3(BJ) single points on 2 structures in our DFT code, with a search for lower electronic states (85 atoms): 55 s on one H100.", "ωB97M-V single points on 2 structures in our DFT code, with a search for lower electronic states (85 atoms): 127 s on one H100.", "r²SCAN+rVV10 force constants by finite differences in our DFT code, 3 runs (72 to 85 atoms): 612 to 1,584 s each on 16 vCPUs (AMD EPYC, Intel Xeon).", "r²SCAN+rVV10 force constants by finite differences in our DFT code (13 atoms): 217 s on 8 vCPUs (AMD EPYC)."]}